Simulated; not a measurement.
{"material": "amorphous B₇₅N₁₈H₇ at 2.469 g/cm³", "family": "covalent amorphous films", "design": {"base": "B", "second": "N", "second_percent": 18, "third": "H", "third_percent": 7, "fourth": null, "fourth_percent": 0, "packing": 90}, "nominal_atomic_percent": {"B": 75.0, "H": 7.0, "N": 18.0}, "method": "One cell of this glass, which learned potentials quenched from the melt and DFT then relaxed. One cell's values scatter about the glass's. Springs hindered gas molecules from forming while it was hot, and where there is Si they also hinder any O from bonding to C or H. The density is an input. So fast a quench leaves far more dangling bonds than a real film has, and the composition may really crystallise or unmix. VASP then calculated the cells in r²SCAN+rVV10 at one k-point, without spin. A cell counts as relaxed if no force is over 0.15 eV/Å. A learned potential proposes how the ions follow a strain or a field, and directions in which it slides are pinned. That can leave one cell's modulus a fifth too high. The moduli are Voigt's averages, an upper bound. Neighbours are counted within 0.4 Å of the sum of their covalent radii but not across four-membered rings, and their means are over the atoms other than hydrogen. The mean bond length averages each kind of bond's median, and leaves out bonds to hydrogen. The formation energy is from the elements' crystals and molecules, whose runs had their own cutoff and k-meshes, with no correction. The electrons' responses are plain r²SCAN's. The spectrum is of independent electrons on a finer mesh, with the empty bands raised by HSE06's shift. The index is at 633 nm, from ε∞ in a finite field, with that spectrum's dispersion. A defect's absorption can pull a cell's index below √ε∞.", "check_against_measurements": {"summary": "Against measurements on deposited films, at their measured densities, this method's mean error, and its root-mean-square error in a change, were: Young's modulus 15% high and 31% (9 cases, and 4 with no value); index 31% high and 76% (10 cases, and 7 with no value); dielectric constant κ 4% low and 23% (13 cases, and 1 with no value). Over amorphous materials of all sorts, they were 1% high and 2% for 50 bond lengths, and 1% high and 13% for 53 coordination numbers. The index did no better than predicting no change. No formation energy or thermal conductivity was compared.", "properties": {"Young's modulus": {"bar": "missed, with an error in a change of 31%, against a bar of 22% and 143% for predicting no change", "least_change_taken_as_resolved": "37%"}, "dielectric constant κ": {"bar": "missed, with an error in a change of 23%, against a bar of 15% and 40% for predicting no change", "least_change_taken_as_resolved": "27%"}, "mean bond length": {"bar": "missed, with an error in a change of 2.7% among films, against a bar of 2% and 22% for predicting no change", "least_change_taken_as_resolved": "4%"}, "mean coordination number": {"bar": "missed, with an error in a change of 13% (15% among films), against a bar of 10% and 69% for predicting no change", "least_change_taken_as_resolved": "17%"}}, "failed": {"refractive index": "an error in a change of 76%, against a bar of 3.5% and 18% for predicting no change"}}, "atoms_in_the_cell": {"B": 78, "H": 7, "N": 19}, "density_g_per_cm3": 2.469, "youngs_modulus_gpa": 364.208, "mean_coordination": 4.938, "mean_bond_length_angstrom": 1.702, "formation_energy_ev_per_atom": -0.154, "pressure_gpa": 5.269, "bulk_modulus_gpa": 185.172, "shear_modulus_gpa": 155.353, "electronic_dielectric_constant": 9.666, "hse06_gap_between_levels_at_gamma_ev": 1.246, "failures": [], "structure_from_the_learned_potential": {"cubic_cell_side_angstrom": 9.089, "positions_angstrom": {"B": [[5.974, 1.094, 1.546], [3.885, 8.248, 1.287], [5.728, 0.836, 5.512], [7.717, 3.153, 5.04], [4.381, 0.836, 0.961], [7.684, 5.569, 8.393], [3.372, 4.803, 0.224], [5.16, 7.291, 2.151], [4.346, 6.01, 5.77], [2.864, 3.423, 2.722], [6.447, 7.487, 5.426], [4.803, 7.407, 4.936], [1.479, 0.593, 0.024], [6.29, 2.957, 3.94], [0.823, 4.723, 8.978], [4.778, 0.092, 2.479], [0.014, 8.607, 8.663], [8.994, 8.779, 4.636], [1.556, 7.925, 8.653], [5.984, 4.164, 2.617], [1.555, 0.805, 1.952], [6.754, 7.49, 7.273], [8.538, 0.254, 6.211], [4.857, 7.156, 0.394], [8.48, 5.798, 1.534], [6.05, 8.124, 8.666], [8.694, 2.019, 6.173], [4.498, 8.87, 5.863], [2.996, 5.084, 1.831], [5.139, 3.466, 1.37], [2.792, 8.911, 6.08], [1.31, 3.955, 4.627], [7.163, 1.192, 6.265], [7.809, 0.23, 3.476], [7.244, 8.927, 5.054], [3.865, 6.161, 2.911], [3.428, 8.439, 4.529], [6.131, 2.494, 5.748], [2.336, 4.243, 7.132], [5.593, 5.728, 3.092], [2.336, 7.511, 7.155], [3.68, 0.784, 3.537], [2.028, 7.521, 5.317], [5.077, 7.477, 6.575], [0.338, 1.053, 3.468], [1.394, 4.633, 2.332], [4.615, 3.267, 7.742], [6.947, 8.925, 0.76], [3.835, 6.545, 7.333], [0.106, 1.175, 0.961], [2.611, 1.992, 7.108], [2.477, 6.748, 2.021], [4.916, 2.015, 4.577], [6.691, 2.657, 2.063], [6.994, 5.513, 5.976], [6.268, 1.655, 7.628], [3.831, 8.349, 7.35], [6.441, 8.665, 2.413], [0.78, 1.1, 5.33], [8.215, 2.371, 1.546], [2.217, 8.234, 1.122], [3.079, 1.881, 4.627], [6.471, 7.177, 0.944], [0.519, 6.4, 3.557], [4.339, 4.465, 2.685], [5.799, 0.745, 8.924], [5.855, 5.974, 4.767], [3.289, 2.155, 0.43], [3.332, 6.652, 4.475], [0.002, 4.674, 6.604], [3.004, 1.749, 2.084], [7.96, 2.102, 3.364], [2.597, 6.048, 6.052], [3.89, 3.393, 5.167], [5.102, 4.333, 4.283], [0.188, 2.548, 4.551], [8.194, 8.141, 2.219], [4.461, 8.729, 8.796]], "H": [[0.506, 7.314, 8.916], [0.023, 6.882, 5.425], [1.74, 7.036, 2.929], [1.534, 8.606, 2.204], [5.18, 5.492, 8.391], [8.975, 7.534, 7.046], [9.074, 2.595, 7.141]], "N": [[7.437, 6.075, 0.62], [0.412, 4.774, 1.268], [4.288, 3.401, 0.122], [1.419, 4.649, 6.075], [8.647, 6.794, 2.549], [2.151, 4.57, 8.493], [0.954, 5.026, 3.65], [4.299, 5.944, 8.673], [6.917, 6.012, 7.309], [8.886, 4.892, 8.003], [8.389, 8.319, 7.338], [5.849, 2.974, 7.171], [2.393, 1.652, 8.453], [2.239, 1.235, 5.866], [0.599, 7.402, 4.748], [8.413, 8.917, 0.876], [2.636, 3.283, 4.256], [7.969, 4.5, 5.688], [3.45, 3.312, 6.767]]}}, "structure_relaxed_by_dft": {"cubic_cell_side_angstrom": 9.089, "positions_angstrom": {"B": [[5.936, 1.052, 1.577], [3.88, 8.109, 1.342], [5.689, 0.831, 5.467], [7.735, 3.187, 5.047], [4.312, 0.754, 1.036], [7.708, 5.581, 8.395], [3.389, 4.752, 0.236], [5.175, 7.245, 2.197], [4.333, 6.018, 5.856], [2.971, 3.416, 2.718], [6.398, 7.541, 5.439], [4.742, 7.359, 4.989], [1.36, 0.735, 8.988], [6.334, 2.947, 3.926], [0.851, 4.742, 8.965], [4.793, 0.018, 2.515], [9.07, 8.746, 8.65], [8.971, 8.775, 4.634], [1.523, 8.004, 8.637], [6.048, 4.175, 2.635], [1.471, 0.877, 1.965], [6.746, 7.528, 7.312], [8.498, 0.282, 6.218], [4.872, 7.104, 0.412], [8.518, 5.843, 1.515], [6.037, 8.12, 8.692], [8.705, 2.039, 6.137], [4.502, 8.843, 5.875], [3.035, 5.036, 1.835], [5.203, 3.378, 1.369], [2.781, 8.9, 6.079], [1.307, 3.96, 4.627], [7.126, 1.204, 6.253], [7.805, 0.27, 3.475], [7.261, 8.936, 5.037], [3.848, 6.11, 2.988], [3.416, 8.403, 4.529], [6.113, 2.495, 5.666], [2.359, 4.223, 7.136], [5.57, 5.693, 3.144], [2.289, 7.533, 7.151], [3.733, 0.785, 3.549], [2.013, 7.504, 5.312], [5.051, 7.455, 6.633], [0.343, 1.1, 3.412], [1.409, 4.731, 2.32], [4.619, 3.221, 7.721], [6.919, 8.921, 0.793], [3.788, 6.553, 7.39], [0.056, 1.229, 0.826], [2.609, 2.001, 7.074], [2.7, 6.778, 1.975], [4.907, 1.975, 4.512], [6.634, 2.618, 1.986], [6.968, 5.494, 6.009], [6.264, 1.641, 7.666], [3.802, 8.349, 7.375], [6.462, 8.639, 2.44], [0.765, 1.099, 5.304], [8.185, 2.373, 1.56], [2.178, 8.104, 1.067], [3.06, 1.875, 4.606], [6.489, 7.166, 0.959], [0.393, 6.371, 3.632], [4.407, 4.419, 2.589], [5.726, 0.719, 8.953], [5.798, 5.951, 4.859], [3.307, 2.135, 0.421], [3.306, 6.586, 4.518], [0.021, 4.687, 6.603], [2.966, 1.706, 2.104], [8.001, 2.172, 3.297], [2.562, 6.021, 6.067], [3.899, 3.402, 5.105], [5.14, 4.268, 4.234], [0.191, 2.577, 4.554], [8.263, 8.198, 2.225], [4.399, 8.684, 8.837]], "H": [[0.53, 7.374, 8.972], [0.034, 6.917, 5.516], [1.944, 7.174, 2.804], [1.527, 8.665, 2.087], [5.2, 5.466, 8.35], [8.943, 7.561, 7.097], [9.083, 2.584, 7.132]], "N": [[7.45, 6.08, 0.624], [0.453, 4.848, 1.253], [4.304, 3.322, 0.11], [1.458, 4.677, 6.074], [8.696, 6.843, 2.537], [2.173, 4.543, 8.491], [0.966, 5.073, 3.648], [4.322, 5.892, 8.685], [6.952, 6.058, 7.314], [8.906, 4.903, 7.996], [8.349, 8.355, 7.347], [5.852, 2.947, 7.135], [2.387, 1.685, 8.422], [2.236, 1.234, 5.846], [0.558, 7.388, 4.772], [8.391, 8.945, 0.881], [2.632, 3.281, 4.239], [7.975, 4.525, 5.7], [3.464, 3.291, 6.738]]}}, "run_times": ["melt and quenches on learned NEPs in LAMMPS, and an anneal on PET-MAD-S 1.6, 6 runs (104 to 108 atoms): 5,794 to 6,267 s each on 4 vCPUs (AMD EPYC).", "r²SCAN+rVV10 relaxation in VASP, 6 runs (104 to 108 atoms): 342 to 1,065 s each on 16 vCPUs (AMD EPYC, Intel Xeon).", "r²SCAN response to a field in VASP, 4 runs (104 to 108 atoms): 637 to 1,008 s each on 16 vCPUs (AMD EPYC, Intel Xeon).", "r²SCAN+rVV10 force constants in VASP, 4 runs (104 to 108 atoms): 433 to 744 s each on 16 vCPUs (AMD EPYC, Intel Xeon).", "r²SCAN+rVV10 elastic constants in VASP, 6 runs (104 to 108 atoms): 621 to 1,127 s each on 16 vCPUs (AMD EPYC).", "HSE06 levels in VASP, 4 runs (104 to 108 atoms): 39 to 69 s each on 16 vCPUs (AMD EPYC, Intel Xeon).", "r²SCAN optical spectrum in VASP, 4 runs (104 to 108 atoms): 127 to 228 s each on 16 vCPUs (Intel Xeon)."]}